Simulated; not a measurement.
{"material": "amorphous SiZnO₃ on GaN", "family": "amorphous insulators on GaN and silicon carbide", "design": {"channel": "GaN", "host": "Zn", "guest": "Si", "share": 0.5, "nitrogen": 0}, "what": "one periodic stack of amorphous SiZnO₃ and GaN(0001), with two interfaces", "formula": "Ga120Zn26H18N120O87Si26", "method": "Quenched from the melt with the learned potential PET-MAD, and partly relaxed in r²SCAN with the channel's inner planes held. The barriers use this stack's line-up, HSE06 edges for the channel, and dielectric-dependent PBE0 edges for the vibrating glass. The channel is two mirrored halves, whose backs are capped with hydrogen and face each other across a gap.", "check_against_measurements": {"summary": "Barriers for holes were compared with 18 photoemission values from three groups, mostly of simple oxides on GaN. A change of insulator within one group's values was 0.63 eV off, against 1.03 eV for predicting no change, but among the metal oxides alone it was hardly better than predicting no change. Barriers for electrons failed the same check (1.6 eV off, no better than no change), and oxynitrides, the interface's own dipole and the other properties are unchecked.", "properties": {"barrier for holes": {"bar": "missed, with an error in a change of 0.63 eV, where 0.5 was allowed and predicting no change gives 1.03", "least_change_taken_as_resolved": "0.65 eV"}}, "failed": {"barrier for electrons": "an error in a change of 1.63 eV, against a bar of 0.50 and 1.60 for predicting no change"}}, "known_limit": "Against 12 measured cases on GaN and SiC, ten of this method's conduction edges were within about 0.8 eV, as often high as low. MgO's was about 3 eV too low, and that of an oxide of Al and Ti 1.5 eV too high. So a change in the barrier for electrons between insulators was no better than predicting none.", "caveats": ["By our own rule, a cell is partly crystallised if its cations' strongest Bragg peak is over half a perfect crystal's. Glassy ones have 0.15 to 0.4 of it, and some lie between.", "The hybrid's gaps of these glasses can miss those of real films by about 2 eV either way. Silica's is 9.9 eV against a measured 8.9 (Afanas'ev and Stesmans, 2000), and MgO's barriers on GaN are 2.3 eV for holes and 0.1 for electrons, against a measured 1.2 and 2.8 (Supardan and colleagues, 2019)."], "against_photoemission": "This very pair wasn't compared. In the check's SiO₂ on GaN, the barrier for holes is within 0.1 eV of the median of 2 series of measurements (whose values span 1.2 eV). In the check's ZnO on GaN, the barrier for holes is 0.71 eV below one group's measured value. This design may miss by another amount.", "quench_ps": 14.1, "partly_crystallised": false, "strongest_bragg_peak_of_the_cations": 0.18, "barriers_ev": {"electrons": 1.298, "holes": 1.954}, "r2scan_gap_at_one_k_point_ev": 2.389, "largest_force_left_ev_angstrom": 0.1, "structure_from_learned_potential": {"lattice_angstrom": [[9.567, 5.524, 0.0], [-9.567, 5.524, 0.0], [0.0, 0.0, 48.547]], "sites_fractional": [["Ga", 0.9987, 0.5034, 0.5786], ["Ga", 0.1695, 0.8348, 0.5782], ["Ga", 0.0002, 0.0003, 0.5771], ["Ga", 0.1593, 0.3329, 0.5756], ["Ga", 0.3341, 0.6654, 0.5776], ["Ga", 0.3271, 0.1746, 0.5791], ["Ga", 0.5017, 0.5051, 0.5766], ["Ga", 0.6634, 0.8358, 0.5759], ["Ga", 0.4986, 0.0063, 0.5792], ["Ga", 0.6655, 0.3389, 0.5781], ["Ga", 0.8341, 0.6707, 0.5758], ["Ga", 0.8297, 0.1696, 0.579], ["N", 0.168, 0.6671, 0.5651], ["N", 0.3329, 0.0085, 0.5661], ["N", 0.1624, 0.1665, 0.5635], ["N", 0.3319, 0.4988, 0.5641], ["N", 0.4946, 0.8372, 0.5646], ["N", 0.4965, 0.3354, 0.5653], ["N", 0.6666, 0.6705, 0.5634], ["N", 0.8337, 0.0044, 0.5653], ["N", 0.6647, 0.1707, 0.5648], ["N", 0.8334, 0.5039, 0.5641], ["N", 0.0033, 0.8346, 0.564], ["N", 0.993, 0.335, 0.5645], ["Ga", 0.1666, 0.6665, 0.5248], ["Ga", 0.3336, 0.0015, 0.5253], ["Ga", 0.1666, 0.1662, 0.524], ["Ga", 0.3333, 0.5, 0.5241], ["Ga", 0.4985, 0.8341, 0.5245], ["Ga", 0.4994, 0.3329, 0.5247], ["Ga", 0.6668, 0.667, 0.5237], ["Ga", 0.834, 0.0015, 0.5247], ["Ga", 0.6664, 0.167, 0.5249], ["Ga", 0.8336, 0.5001, 0.5244], ["Ga", 0.001, 0.8335, 0.5242], ["Ga", 0.9982, 0.3334, 0.5245], ["N", 0.0, 0.5, 0.5113], ["N", 0.1667, 0.8333, 0.5113], ["N", 0.0, 0.0, 0.5113], ["N", 0.1667, 0.3333, 0.5113], ["N", 0.3333, 0.6667, 0.5113], ["N", 0.3333, 0.1667, 0.5113], ["N", 0.5, 0.5, 0.5113], ["N", 0.6667, 0.8333, 0.5113], ["N", 0.5, 0.0, 0.5113], ["N", 0.6667, 0.3333, 0.5113], ["N", 0.8333, 0.6667, 0.5113], ["N", 0.8333, 0.1667, 0.5113], ["Ga", 0.0, 0.5, 0.471], ["Ga", 0.1667, 0.8333, 0.471], ["Ga", 0.0, 0.0, 0.471], ["Ga", 0.1667, 0.3333, 0.471], ["Ga", 0.3333, 0.6667, 0.471], ["Ga", 0.3333, 0.1667, 0.471], ["Ga", 0.5, 0.5, 0.471], ["Ga", 0.6667, 0.8333, 0.471], ["Ga", 0.5, 0.0, 0.471], ["Ga", 0.6667, 0.3333, 0.471], ["Ga", 0.8333, 0.6667, 0.471], ["Ga", 0.8333, 0.1667, 0.471], ["N", 0.1667, 0.6667, 0.4578], ["N", 0.3333, 1.0, 0.4578], ["N", 0.1667, 0.1667, 0.4578], ["N", 0.3333, 0.5, 0.4578], ["N", 0.5, 0.8333, 0.4578], ["N", 0.5, 0.3333, 0.4578], ["N", 0.6667, 0.6667, 0.4578], ["N", 0.8333, 1.0, 0.4578], ["N", 0.6667, 0.1667, 0.4578], ["N", 0.8333, 0.5, 0.4578], ["N", 0.0, 0.8333, 0.4578], ["N", 1.0, 0.3333, 0.4578], ["Ga", 0.1667, 0.6667, 0.4175], ["Ga", 0.3333, 1.0, 0.4175], ["Ga", 0.1667, 0.1667, 0.4175], ["Ga", 0.3333, 0.5, 0.4175], ["Ga", 0.5, 0.8333, 0.4175], ["Ga", 0.5, 0.3333, 0.4175], ["Ga", 0.6667, 0.6667, 0.4175], ["Ga", 0.8333, 1.0, 0.4175], ["Ga", 0.6667, 0.1667, 0.4175], ["Ga", 0.8333, 0.5, 0.4175], ["Ga", 0.0, 0.8333, 0.4175], ["Ga", 1.0, 0.3333, 0.4175], ["N", 0.0, 0.5, 0.4043], ["N", 0.1667, 0.8333, 0.4043], ["N", 0.0, 0.0, 0.4043], ["N", 0.1667, 0.3333, 0.4043], ["N", 0.3333, 0.6667, 0.4043], ["N", 0.3333, 0.1667, 0.4043], ["N", 0.5, 0.5, 0.4043], ["N", 0.6667, 0.8333, 0.4043], ["N", 0.5, 0.0, 0.4043], ["N", 0.6667, 0.3333, 0.4043], ["N", 0.8333, 0.6667, 0.4043], ["N", 0.8333, 0.1667, 0.4043], ["Ga", 0.0, 0.5, 0.364], ["Ga", 0.1667, 0.8333, 0.364], ["Ga", 0.0, 0.0, 0.364], ["Ga", 0.1667, 0.3333, 0.364], ["Ga", 0.3333, 0.6667, 0.364], ["Ga", 0.3333, 0.1667, 0.364], ["Ga", 0.5, 0.5, 0.364], ["Ga", 0.6667, 0.8333, 0.364], ["Ga", 0.5, 0.0, 0.364], ["Ga", 0.6667, 0.3333, 0.364], ["Ga", 0.8333, 0.6667, 0.364], ["Ga", 0.8333, 0.1667, 0.364], ["N", 0.1667, 0.6667, 0.3508], ["N", 0.3333, 1.0, 0.3508], ["N", 0.1667, 0.1667, 0.3508], ["N", 0.3333, 0.5, 0.3508], ["N", 0.5, 0.8333, 0.3508], ["N", 0.5, 0.3333, 0.3508], ["N", 0.6667, 0.6667, 0.3508], ["N", 0.8333, 1.0, 0.3508], ["N", 0.6667, 0.1667, 0.3508], ["N", 0.8333, 0.5, 0.3508], ["N", 0.0, 0.8333, 0.3508], ["N", 1.0, 0.3333, 0.3508], ["H", 0.3333, 1.0, 0.3298], ["H", 0.1667, 0.1667, 0.3298], ["H", 0.3333, 0.5, 0.3298], ["H", 0.5, 0.8333, 0.3298], ["H", 0.6667, 0.6667, 0.3298], ["H", 0.6667, 0.1667, 0.3298], ["H", 0.8333, 0.5, 0.3298], ["H", 0.0, 0.8333, 0.3298], ["H", 1.0, 0.3333, 0.3298], ["Ga", 0.9994, 0.4978, 0.0003], ["Ga", 0.166, 0.8278, 0.9975], ["Ga", 0.9963, 0.9929, 0.9987], ["Ga", 0.1657, 0.3308, 0.9999], ["Ga", 0.3295, 0.6658, 0.9976], ["Ga", 0.332, 0.1655, 0.9983], ["Ga", 0.4963, 0.4951, 0.0007], ["Ga", 0.6638, 0.8297, 0.0024], ["Ga", 0.503, 0.9977, 1.0], ["Ga", 0.6667, 0.3276, 0.0017], ["Ga", 0.832, 0.6641, 0.0018], ["Ga", 0.8312, 0.1605, 0.002], ["N", 0.1662, 0.6645, 0.0131], ["N", 0.3334, 0.9983, 0.011], ["N", 0.162, 0.1613, 0.0122], ["N", 0.3316, 0.5006, 0.0125], ["N", 0.4954, 0.8266, 0.0133], ["N", 0.4984, 0.3297, 0.0135], ["N", 0.662, 0.6621, 0.0138], ["N", 0.8325, 0.9947, 0.0142], ["N", 0.6659, 0.1621, 0.0147], ["N", 0.8333, 0.4989, 0.0139], ["N", 0.0023, 0.8299, 0.0128], ["N", 0.999, 0.3284, 0.0132], ["Ga", 0.1671, 0.6669, 0.053], ["Ga", 0.3331, 0.9999, 0.0523], ["Ga", 0.166, 0.1657, 0.0528], ["Ga", 0.3332, 0.501, 0.053], ["Ga", 0.4986, 0.8319, 0.0534], ["Ga", 0.4995, 0.3325, 0.0534], ["Ga", 0.6658, 0.6657, 0.0539], ["Ga", 0.8341, 0.9995, 0.0539], ["Ga", 0.6663, 0.1658, 0.0542], ["Ga", 0.8338, 0.5, 0.0537], ["Ga", 0.0014, 0.8334, 0.053], ["Ga", 0.0004, 0.333, 0.0535], ["N", 0.0, 0.5, 0.0667], ["N", 0.1667, 0.8333, 0.0667], ["N", 0.0, 0.0, 0.0667], ["N", 0.1667, 0.3333, 0.0667], ["N", 0.3333, 0.6667, 0.0667], ["N", 0.3333, 0.1667, 0.0667], ["N", 0.5, 0.5, 0.0667], ["N", 0.6667, 0.8333, 0.0667], ["N", 0.5, 0.0, 0.0667], ["N", 0.6667, 0.3333, 0.0667], ["N", 0.8333, 0.6667, 0.0667], ["N", 0.8333, 0.1667, 0.0667], ["Ga", 0.0, 0.5, 0.107], ["Ga", 0.1667, 0.8333, 0.107], ["Ga", 0.0, 0.0, 0.107], ["Ga", 0.1667, 0.3333, 0.107], ["Ga", 0.3333, 0.6667, 0.107], ["Ga", 0.3333, 0.1667, 0.107], ["Ga", 0.5, 0.5, 0.107], ["Ga", 0.6667, 0.8333, 0.107], ["Ga", 0.5, 0.0, 0.107], ["Ga", 0.6667, 0.3333, 0.107], ["Ga", 0.8333, 0.6667, 0.107], ["Ga", 0.8333, 0.1667, 0.107], ["N", 0.1667, 0.6667, 0.1202], ["N", 0.3333, 1.0, 0.1202], ["N", 0.1667, 0.1667, 0.1202], ["N", 0.3333, 0.5, 0.1202], ["N", 0.5, 0.8333, 0.1202], ["N", 0.5, 0.3333, 0.1202], ["N", 0.6667, 0.6667, 0.1202], ["N", 0.8333, 1.0, 0.1202], ["N", 0.6667, 0.1667, 0.1202], ["N", 0.8333, 0.5, 0.1202], ["N", 0.0, 0.8333, 0.1202], ["N", 1.0, 0.3333, 0.1202], ["Ga", 0.1667, 0.6667, 0.1605], ["Ga", 0.3333, 1.0, 0.1605], ["Ga", 0.1667, 0.1667, 0.1605], ["Ga", 0.3333, 0.5, 0.1605], ["Ga", 0.5, 0.8333, 0.1605], ["Ga", 0.5, 0.3333, 0.1605], ["Ga", 0.6667, 0.6667, 0.1605], ["Ga", 0.8333, 1.0, 0.1605], ["Ga", 0.6667, 0.1667, 0.1605], ["Ga", 0.8333, 0.5, 0.1605], ["Ga", 0.0, 0.8333, 0.1605], ["Ga", 1.0, 0.3333, 0.1605], ["N", 0.0, 0.5, 0.1737], ["N", 0.1667, 0.8333, 0.1737], ["N", 0.0, 0.0, 0.1737], ["N", 0.1667, 0.3333, 0.1737], ["N", 0.3333, 0.6667, 0.1737], ["N", 0.3333, 0.1667, 0.1737], ["N", 0.5, 0.5, 0.1737], ["N", 0.6667, 0.8333, 0.1737], ["N", 0.5, 0.0, 0.1737], ["N", 0.6667, 0.3333, 0.1737], ["N", 0.8333, 0.6667, 0.1737], ["N", 0.8333, 0.1667, 0.1737], ["Ga", 0.0, 0.5, 0.214], ["Ga", 0.1667, 0.8333, 0.214], ["Ga", 0.0, 0.0, 0.214], ["Ga", 0.1667, 0.3333, 0.214], ["Ga", 0.3333, 0.6667, 0.214], ["Ga", 0.3333, 0.1667, 0.214], ["Ga", 0.5, 0.5, 0.214], ["Ga", 0.6667, 0.8333, 0.214], ["Ga", 0.5, 0.0, 0.214], ["Ga", 0.6667, 0.3333, 0.214], ["Ga", 0.8333, 0.6667, 0.214], ["Ga", 0.8333, 0.1667, 0.214], ["N", 0.1667, 0.6667, 0.2272], ["N", 0.3333, 1.0, 0.2272], ["N", 0.1667, 0.1667, 0.2272], ["N", 0.3333, 0.5, 0.2272], ["N", 0.5, 0.8333, 0.2272], ["N", 0.5, 0.3333, 0.2272], ["N", 0.6667, 0.6667, 0.2272], ["N", 0.8333, 1.0, 0.2272], ["N", 0.6667, 0.1667, 0.2272], ["N", 0.8333, 0.5, 0.2272], ["N", 0.0, 0.8333, 0.2272], ["N", 1.0, 0.3333, 0.2272], ["H", 0.3333, 1.0, 0.2482], ["H", 0.1667, 0.1667, 0.2482], ["H", 0.3333, 0.5, 0.2482], ["H", 0.5, 0.8333, 0.2482], ["H", 0.6667, 0.6667, 0.2482], ["H", 0.6667, 0.1667, 0.2482], ["H", 0.8333, 0.5, 0.2482], ["H", 0.0, 0.8333, 0.2482], ["H", 1.0, 0.3333, 0.2482], ["O", 0.8862, 0.9977, 0.7381], ["Zn", 0.4578, 0.8935, 0.7795], ["O", 0.3779, 0.0592, 0.75], ["O", 0.7922, 0.7826, 0.9179], ["O", 0.2038, 0.3564, 0.9616], ["O", 0.6396, 0.9709, 0.6554], ["O", 0.2091, 0.7052, 0.8583], ["Si", 0.9096, 0.836, 0.6324], ["O", 0.6709, 0.7098, 0.8281], ["O", 0.3594, 0.2327, 0.8481], ["Zn", 0.6569, 0.4751, 0.9501], ["Zn", 0.567, 0.706, 0.7635], ["Si", 0.6538, 0.3101, 0.8985], ["O", 0.0485, 0.6776, 0.8151], ["O", 0.6455, 0.299, 0.7744], ["O", 0.7985, 0.1761, 0.6174], ["Si", 0.9111, 0.6969, 0.6805], ["Zn", 0.2521, 0.9971, 0.6353], ["O", 0.034, 0.3619, 0.817], ["O", 0.8721, 0.0856, 0.8121], ["Zn", 0.1334, 0.4622, 0.9405], ["Si", 0.2113, 0.263, 0.6337], ["Si", 0.3988, 0.0234, 0.9018], ["Zn", 0.1834, 0.1091, 0.6916], ["O", 0.639, 0.8414, 0.6122], ["O", 0.999, 0.8042, 0.6555], ["O", 0.0045, 0.7051, 0.8862], ["Zn", 0.1732, 0.6615, 0.6332], ["O", 0.1829, 0.9928, 0.8209], ["Si", 0.1047, 0.643, 0.8846], ["O", 0.2926, 0.1886, 0.6177], ["O", 0.1508, 0.561, 0.7235], ["O", 0.9627, 0.3993, 0.6848], ["O", 0.2018, 0.8341, 0.6155], ["O", 0.5141, 0.0424, 0.6171], ["O", 0.5184, 0.5419, 0.7856], ["Zn", 0.0385, 0.2762, 0.6804], ["Si", 0.9464, 0.6394, 0.789], ["Zn", 0.4565, 0.2097, 0.776], ["O", 0.5803, 0.3509, 0.8744], ["Si", 0.4138, 0.5675, 0.6339], ["Zn", 0.486, 0.1187, 0.6773], ["Si", 0.6444, 0.5838, 0.8086], ["O", 0.9589, 0.9469, 0.962], ["O", 0.6817, 0.3283, 0.9646], ["O", 0.2761, 0.77, 0.7612], ["Zn", 0.7193, 0.895, 0.8196], ["Si", 0.089, 0.5629, 0.6932], ["O", 0.5387, 0.977, 0.9641], ["Si", 0.0593, 0.1165, 0.7385], ["Si", 0.9274, 0.3166, 0.8856], ["O", 0.8266, 0.6942, 0.6138], ["Si", 0.5294, 0.3025, 0.8433], ["O", 0.6928, 0.9966, 0.9183], ["O", 0.2681, 0.0409, 0.8955], ["O", 0.9194, 0.4847, 0.7799], ["O", 0.0138, 0.6576, 0.6971], ["O", 0.2043, 0.6245, 0.6698], ["Si", 0.7904, 0.8475, 0.7202], ["Zn", 0.5038, 0.8279, 0.7083], ["Si", 0.6536, 0.0972, 0.6357], ["O", 0.4834, 0.4706, 0.9616], ["O", 0.9693, 0.3216, 0.9172], ["O", 0.6848, 0.8652, 0.7014], ["O", 0.8847, 0.7905, 0.7037], ["O", 0.0993, 0.214, 0.7111], ["Zn", 0.6766, 0.0058, 0.8824], ["O", 0.7924, 0.6695, 0.9643], ["Si", 0.3333, 0.3367, 0.9489], ["O", 0.4072, 0.9226, 0.8173], ["O", 0.5842, 0.0143, 0.7478], ["O", 0.4233, 0.6773, 0.7357], ["Zn", 0.6787, 0.5248, 0.634], ["O", 0.0167, 0.4756, 0.8733], ["Si", 0.259, 0.7629, 0.9405], ["O", 0.5635, 0.1838, 0.8326], ["O", 1.0, 0.4796, 0.9634], ["Zn", 0.8365, 0.3728, 0.6324], ["Zn", 0.3177, 0.3986, 0.7801], ["Si", 0.5157, 0.0207, 0.8406], ["O", 0.0023, 0.5139, 0.6164], ["O", 0.108, 0.175, 0.659], ["O", 0.4288, 0.9487, 0.7038], ["O", 0.5327, 0.1715, 0.9137], ["O", 0.6432, 0.9884, 0.8451], ["O", 0.3133, 0.6735, 0.9588], ["Zn", 0.0831, 0.5395, 0.8319], ["Zn", 0.8444, 0.6599, 0.9043], ["O", 0.0072, 0.9706, 0.6144], ["Zn", 0.1849, 0.8959, 0.7503], ["O", 0.1244, 0.2978, 0.6119], ["O", 0.3278, 0.6251, 0.6157], ["O", 0.6734, 0.217, 0.6586], ["O", 0.3272, 0.2417, 0.7958], ["Si", 0.7937, 0.3645, 0.7603], ["O", 0.2297, 0.5068, 0.7708], ["O", 0.3669, 0.8915, 0.9209], ["O", 0.5824, 0.212, 0.7123], ["O", 0.8115, 0.137, 0.9637], ["O", 0.5957, 0.4366, 0.8246], ["O", 0.1702, 0.64, 0.9155], ["O", 0.4586, 0.9972, 0.8724], ["O", 0.1022, 0.2124, 0.7657], ["O", 0.3062, 0.0817, 0.6696], ["O", 0.6274, 0.8772, 0.7841], ["Si", 0.9861, 0.2085, 0.8308], ["O", 0.7957, 0.8458, 0.6519], ["O", 0.3224, 0.1964, 0.9614], ["O", 0.5156, 0.6883, 0.6559], ["O", 0.8544, 0.2561, 0.757], ["O", 0.6789, 0.3749, 0.6149], ["O", 0.3192, 0.4164, 0.6486], ["O", 0.7389, 0.4545, 0.9157], ["O", 0.7225, 0.7223, 0.7427], ["Si", 0.8188, 0.8177, 0.9498], ["Zn", 0.7622, 0.3578, 0.6959], ["Zn", 0.7629, 0.0552, 0.7656], ["O", 0.9419, 0.2126, 0.8637], ["Si", 0.4978, 0.0638, 0.7289], ["Si", 0.2381, 0.1535, 0.8232], ["Zn", 0.2065, 0.8448, 0.8327], ["O", 0.1348, 0.0256, 0.7309], ["O", 0.1285, 0.1999, 0.8332], ["Si", 0.268, 0.6305, 0.7478], ["Zn", 0.3092, 0.2223, 0.8905], ["O", 0.7764, 0.5504, 0.6702], ["O", 0.8054, 0.4539, 0.7321], ["Zn", 0.0355, 0.3452, 0.7754], ["Zn", 0.8384, 0.6388, 0.7392], ["O", 0.7917, 0.6197, 0.7934], ["O", 0.3317, 0.3526, 0.9161], ["O", 0.6917, 0.8533, 0.9622], ["O", 0.5195, 0.5362, 0.6148], ["Si", 0.6782, 0.9945, 0.9504], ["O", 0.1736, 0.8116, 0.9599], ["Si", 0.6479, 0.8362, 0.6448], ["O", 0.0058, 0.7457, 0.7628], ["O", 0.7589, 0.2624, 0.8847], ["Zn", 0.8384, 0.3203, 0.9483]]}, "structure_after_r2scan": {"lattice_angstrom": [[9.567, 5.524, 0.0], [-9.567, 5.524, 0.0], [0.0, 0.0, 48.547]], "sites_fractional": [["Ga", 0.0004, 0.5044, 0.5786], ["Ga", 0.1708, 0.8349, 0.5784], ["Ga", 0.0021, 0.0002, 0.5776], ["Ga", 0.1605, 0.3329, 0.5758], ["Ga", 0.3354, 0.6657, 0.5778], ["Ga", 0.329, 0.1757, 0.5792], ["Ga", 0.5028, 0.506, 0.5765], ["Ga", 0.6652, 0.8365, 0.5762], ["Ga", 0.5, 0.0067, 0.5797], ["Ga", 0.6667, 0.3394, 0.5783], ["Ga", 0.8355, 0.6718, 0.576], ["Ga", 0.8306, 0.1699, 0.5794], ["N", 0.1698, 0.6677, 0.5651], ["N", 0.3346, 0.0092, 0.5663], ["N", 0.1636, 0.1666, 0.5637], ["N", 0.3328, 0.4993, 0.5641], ["N", 0.4963, 0.8377, 0.5649], ["N", 0.4982, 0.3364, 0.5653], ["N", 0.6681, 0.6715, 0.5635], ["N", 0.8359, 0.0054, 0.5656], ["N", 0.6661, 0.171, 0.5651], ["N", 0.8347, 0.5048, 0.5643], ["N", 0.0048, 0.8352, 0.5641], ["N", 0.994, 0.3351, 0.5647], ["Ga", 0.1669, 0.6666, 0.5248], ["Ga", 0.3339, 0.0017, 0.5254], ["Ga", 0.1666, 0.1662, 0.5242], ["Ga", 0.3333, 0.5001, 0.5242], ["Ga", 0.4987, 0.8342, 0.5247], ["Ga", 0.4996, 0.3331, 0.5248], ["Ga", 0.6671, 0.6673, 0.5238], ["Ga", 0.8345, 0.0018, 0.5249], ["Ga", 0.6666, 0.1671, 0.525], ["Ga", 0.8338, 0.5004, 0.5245], ["Ga", 0.0011, 0.8336, 0.5243], ["Ga", 0.9982, 0.3333, 0.5247], ["N", 0.0, 0.5, 0.5113], ["N", 0.1667, 0.8333, 0.5113], ["N", 0.0, 0.0, 0.5113], ["N", 0.1667, 0.3333, 0.5113], ["N", 0.3333, 0.6667, 0.5113], ["N", 0.3333, 0.1667, 0.5113], ["N", 0.5, 0.5, 0.5113], ["N", 0.6667, 0.8333, 0.5113], ["N", 0.5, 0.0, 0.5113], ["N", 0.6667, 0.3333, 0.5113], ["N", 0.8333, 0.6667, 0.5113], ["N", 0.8333, 0.1667, 0.5113], ["Ga", 0.0, 0.5, 0.471], ["Ga", 0.1667, 0.8333, 0.471], ["Ga", 0.0, 0.0, 0.471], ["Ga", 0.1667, 0.3333, 0.471], ["Ga", 0.3333, 0.6667, 0.471], ["Ga", 0.3333, 0.1667, 0.471], ["Ga", 0.5, 0.5, 0.471], ["Ga", 0.6667, 0.8333, 0.471], ["Ga", 0.5, 0.0, 0.471], ["Ga", 0.6667, 0.3333, 0.471], ["Ga", 0.8333, 0.6667, 0.471], ["Ga", 0.8333, 0.1667, 0.471], ["N", 0.1667, 0.6667, 0.4578], ["N", 0.3333, 1.0, 0.4578], ["N", 0.1667, 0.1667, 0.4578], ["N", 0.3333, 0.5, 0.4578], ["N", 0.5, 0.8333, 0.4578], ["N", 0.5, 0.3333, 0.4578], ["N", 0.6667, 0.6667, 0.4578], ["N", 0.8333, 1.0, 0.4578], ["N", 0.6667, 0.1667, 0.4578], ["N", 0.8333, 0.5, 0.4578], ["N", 0.0, 0.8333, 0.4578], ["N", 1.0, 0.3333, 0.4578], ["Ga", 0.1667, 0.6667, 0.4175], ["Ga", 0.3333, 1.0, 0.4175], ["Ga", 0.1667, 0.1667, 0.4175], ["Ga", 0.3333, 0.5, 0.4175], ["Ga", 0.5, 0.8333, 0.4175], ["Ga", 0.5, 0.3333, 0.4175], ["Ga", 0.6667, 0.6667, 0.4175], ["Ga", 0.8333, 1.0, 0.4175], ["Ga", 0.6667, 0.1667, 0.4175], ["Ga", 0.8333, 0.5, 0.4175], ["Ga", 0.0, 0.8333, 0.4175], ["Ga", 1.0, 0.3333, 0.4175], ["N", 0.0, 0.5, 0.4043], ["N", 0.1667, 0.8333, 0.4043], ["N", 0.0, 0.0, 0.4043], ["N", 0.1667, 0.3333, 0.4043], ["N", 0.3333, 0.6667, 0.4043], ["N", 0.3333, 0.1667, 0.4043], ["N", 0.5, 0.5, 0.4043], ["N", 0.6667, 0.8333, 0.4043], ["N", 0.5, 0.0, 0.4043], ["N", 0.6667, 0.3333, 0.4043], ["N", 0.8333, 0.6667, 0.4043], ["N", 0.8333, 0.1667, 0.4043], ["Ga", 0.0, 0.5, 0.364], ["Ga", 0.1667, 0.8333, 0.364], ["Ga", 0.0, 0.0, 0.364], ["Ga", 0.1667, 0.3333, 0.364], ["Ga", 0.3333, 0.6667, 0.364], ["Ga", 0.3333, 0.1667, 0.364], ["Ga", 0.5, 0.5, 0.364], ["Ga", 0.6667, 0.8333, 0.364], ["Ga", 0.5, 0.0, 0.364], ["Ga", 0.6667, 0.3333, 0.364], ["Ga", 0.8333, 0.6667, 0.364], ["Ga", 0.8333, 0.1667, 0.364], ["N", 0.1667, 0.6667, 0.3508], ["N", 0.3333, 1.0, 0.3508], ["N", 0.1667, 0.1667, 0.3508], ["N", 0.3333, 0.5, 0.3508], ["N", 0.5, 0.8333, 0.3508], ["N", 0.5, 0.3333, 0.3508], ["N", 0.6667, 0.6667, 0.3508], ["N", 0.8333, 1.0, 0.3508], ["N", 0.6667, 0.1667, 0.3508], ["N", 0.8333, 0.5, 0.3508], ["N", 0.0, 0.8333, 0.3508], ["N", 1.0, 0.3333, 0.3508], ["H", 0.3333, 1.0, 0.3298], ["H", 0.1667, 0.1667, 0.3298], ["H", 0.3333, 0.5, 0.3298], ["H", 0.5, 0.8333, 0.3298], ["H", 0.6667, 0.6667, 0.3298], ["H", 0.6667, 0.1667, 0.3298], ["H", 0.8333, 0.5, 0.3298], ["H", 0.0, 0.8333, 0.3298], ["H", 1.0, 0.3333, 0.3298], ["Ga", 0.0003, 0.4982, 0.0001], ["Ga", 0.1666, 0.8277, 0.9976], ["Ga", 0.9978, 0.9938, 0.9989], ["Ga", 0.1665, 0.3312, 0.0002], ["Ga", 0.3301, 0.6657, 0.9979], ["Ga", 0.333, 0.1662, 0.9984], ["Ga", 0.4972, 0.496, 0.0008], ["Ga", 0.6649, 0.8302, 0.0023], ["Ga", 0.5041, 0.9981, 1.0], ["Ga", 0.6672, 0.3283, 0.0015], ["Ga", 0.8333, 0.665, 0.0018], ["Ga", 0.8323, 0.1611, 0.0022], ["N", 0.1669, 0.6647, 0.0132], ["N", 0.3344, 0.9986, 0.0109], ["N", 0.1632, 0.162, 0.0124], ["N", 0.3326, 0.5009, 0.0127], ["N", 0.4968, 0.827, 0.0133], ["N", 0.4994, 0.3306, 0.0135], ["N", 0.6632, 0.6629, 0.0137], ["N", 0.8333, 0.9949, 0.0142], ["N", 0.6669, 0.163, 0.0146], ["N", 0.8343, 0.4996, 0.0137], ["N", 0.0033, 0.8306, 0.0128], ["N", 1.0, 0.3289, 0.0133], ["Ga", 0.1671, 0.6669, 0.053], ["Ga", 0.3332, 0.9999, 0.0523], ["Ga", 0.166, 0.1658, 0.0529], ["Ga", 0.3333, 0.5011, 0.0531], ["Ga", 0.4987, 0.832, 0.0535], ["Ga", 0.4997, 0.3326, 0.0535], ["Ga", 0.6659, 0.6659, 0.0539], ["Ga", 0.8341, 0.9997, 0.054], ["Ga", 0.6664, 0.1661, 0.0541], ["Ga", 0.8339, 0.5001, 0.0537], ["Ga", 0.0015, 0.8335, 0.0531], ["Ga", 0.0004, 0.3331, 0.0535], ["N", 0.0, 0.5, 0.0667], ["N", 0.1667, 0.8333, 0.0667], ["N", 0.0, 0.0, 0.0667], ["N", 0.1667, 0.3333, 0.0667], ["N", 0.3333, 0.6667, 0.0667], ["N", 0.3333, 0.1667, 0.0667], ["N", 0.5, 0.5, 0.0667], ["N", 0.6667, 0.8333, 0.0667], ["N", 0.5, 0.0, 0.0667], ["N", 0.6667, 0.3333, 0.0667], ["N", 0.8333, 0.6667, 0.0667], ["N", 0.8333, 0.1667, 0.0667], ["Ga", 0.0, 0.5, 0.107], ["Ga", 0.1667, 0.8333, 0.107], ["Ga", 0.0, 0.0, 0.107], ["Ga", 0.1667, 0.3333, 0.107], ["Ga", 0.3333, 0.6667, 0.107], ["Ga", 0.3333, 0.1667, 0.107], ["Ga", 0.5, 0.5, 0.107], ["Ga", 0.6667, 0.8333, 0.107], ["Ga", 0.5, 0.0, 0.107], ["Ga", 0.6667, 0.3333, 0.107], ["Ga", 0.8333, 0.6667, 0.107], ["Ga", 0.8333, 0.1667, 0.107], ["N", 0.1667, 0.6667, 0.1202], ["N", 0.3333, 1.0, 0.1202], ["N", 0.1667, 0.1667, 0.1202], ["N", 0.3333, 0.5, 0.1202], ["N", 0.5, 0.8333, 0.1202], ["N", 0.5, 0.3333, 0.1202], ["N", 0.6667, 0.6667, 0.1202], ["N", 0.8333, 1.0, 0.1202], ["N", 0.6667, 0.1667, 0.1202], ["N", 0.8333, 0.5, 0.1202], ["N", 0.0, 0.8333, 0.1202], ["N", 1.0, 0.3333, 0.1202], ["Ga", 0.1667, 0.6667, 0.1605], ["Ga", 0.3333, 1.0, 0.1605], ["Ga", 0.1667, 0.1667, 0.1605], ["Ga", 0.3333, 0.5, 0.1605], ["Ga", 0.5, 0.8333, 0.1605], ["Ga", 0.5, 0.3333, 0.1605], ["Ga", 0.6667, 0.6667, 0.1605], ["Ga", 0.8333, 1.0, 0.1605], ["Ga", 0.6667, 0.1667, 0.1605], ["Ga", 0.8333, 0.5, 0.1605], ["Ga", 0.0, 0.8333, 0.1605], ["Ga", 1.0, 0.3333, 0.1605], ["N", 0.0, 0.5, 0.1737], ["N", 0.1667, 0.8333, 0.1737], ["N", 0.0, 0.0, 0.1737], ["N", 0.1667, 0.3333, 0.1737], ["N", 0.3333, 0.6667, 0.1737], ["N", 0.3333, 0.1667, 0.1737], ["N", 0.5, 0.5, 0.1737], ["N", 0.6667, 0.8333, 0.1737], ["N", 0.5, 0.0, 0.1737], ["N", 0.6667, 0.3333, 0.1737], ["N", 0.8333, 0.6667, 0.1737], ["N", 0.8333, 0.1667, 0.1737], ["Ga", 0.0, 0.5, 0.214], ["Ga", 0.1667, 0.8333, 0.214], ["Ga", 0.0, 0.0, 0.214], ["Ga", 0.1667, 0.3333, 0.214], ["Ga", 0.3333, 0.6667, 0.214], ["Ga", 0.3333, 0.1667, 0.214], ["Ga", 0.5, 0.5, 0.214], ["Ga", 0.6667, 0.8333, 0.214], ["Ga", 0.5, 0.0, 0.214], ["Ga", 0.6667, 0.3333, 0.214], ["Ga", 0.8333, 0.6667, 0.214], ["Ga", 0.8333, 0.1667, 0.214], ["N", 0.1667, 0.6667, 0.2272], ["N", 0.3333, 1.0, 0.2272], ["N", 0.1667, 0.1667, 0.2272], ["N", 0.3333, 0.5, 0.2272], ["N", 0.5, 0.8333, 0.2272], ["N", 0.5, 0.3333, 0.2272], ["N", 0.6667, 0.6667, 0.2272], ["N", 0.8333, 1.0, 0.2272], ["N", 0.6667, 0.1667, 0.2272], ["N", 0.8333, 0.5, 0.2272], ["N", 0.0, 0.8333, 0.2272], ["N", 1.0, 0.3333, 0.2272], ["H", 0.3333, 1.0, 0.2482], ["H", 0.1667, 0.1667, 0.2482], ["H", 0.3333, 0.5, 0.2482], ["H", 0.5, 0.8333, 0.2482], ["H", 0.6667, 0.6667, 0.2482], ["H", 0.6667, 0.1667, 0.2482], ["H", 0.8333, 0.5, 0.2482], ["H", 0.0, 0.8333, 0.2482], ["H", 1.0, 0.3333, 0.2482], ["O", 0.8838, 0.9782, 0.741], ["Zn", 0.4516, 0.8799, 0.7803], ["O", 0.378, 0.0427, 0.7538], ["O", 0.8013, 0.7874, 0.9177], ["O", 0.2037, 0.3558, 0.9619], ["O", 0.6447, 0.9732, 0.6562], ["O", 0.2117, 0.6948, 0.8583], ["Si", 0.9134, 0.8351, 0.633], ["O", 0.6631, 0.6986, 0.8294], ["O", 0.3466, 0.2245, 0.8498], ["Zn", 0.6581, 0.4781, 0.9498], ["Zn", 0.5631, 0.6918, 0.7639], ["Si", 0.6492, 0.3068, 0.8992], ["O", 0.0427, 0.6638, 0.8159], ["O", 0.6404, 0.2782, 0.7752], ["O", 0.7993, 0.1795, 0.6181], ["Si", 0.9093, 0.6908, 0.6807], ["Zn", 0.2513, 0.9987, 0.6347], ["O", 0.0339, 0.3496, 0.8172], ["O", 0.8591, 0.0755, 0.812], ["Zn", 0.1308, 0.4571, 0.9403], ["Si", 0.2169, 0.2677, 0.634], ["Si", 0.3956, 0.0194, 0.9031], ["Zn", 0.1779, 0.0975, 0.6916], ["O", 0.6481, 0.8478, 0.6125], ["O", 0.0002, 0.8004, 0.6562], ["O", 0.0045, 0.6968, 0.8848], ["Zn", 0.1756, 0.6625, 0.6337], ["O", 0.1802, 0.9804, 0.8227], ["Si", 0.1056, 0.6348, 0.8843], ["O", 0.297, 0.1923, 0.6179], ["O", 0.147, 0.5501, 0.7237], ["O", 0.9592, 0.3875, 0.6856], ["O", 0.2034, 0.8335, 0.6156], ["O", 0.5161, 0.0412, 0.6175], ["O", 0.5121, 0.5293, 0.7867], ["Zn", 0.0369, 0.2672, 0.6813], ["Si", 0.9385, 0.6253, 0.7901], ["Zn", 0.4525, 0.1958, 0.7795], ["O", 0.5683, 0.3402, 0.8756], ["Si", 0.4186, 0.5708, 0.6341], ["Zn", 0.4779, 0.1036, 0.6789], ["Si", 0.6374, 0.5726, 0.8099], ["O", 0.963, 0.9495, 0.9621], ["O", 0.682, 0.3304, 0.9644], ["O", 0.2702, 0.7556, 0.762], ["Zn", 0.7074, 0.8822, 0.8208], ["Si", 0.0842, 0.5524, 0.6935], ["O", 0.5411, 0.9769, 0.9642], ["Si", 0.0557, 0.0981, 0.7397], ["Si", 0.9222, 0.3099, 0.8858], ["O", 0.8287, 0.6949, 0.614], ["Si", 0.516, 0.292, 0.8447], ["O", 0.6959, 0.9983, 0.9183], ["O", 0.2629, 0.035, 0.898], ["O", 0.9107, 0.4702, 0.7812], ["O", 0.0062, 0.6445, 0.6976], ["O", 0.1982, 0.615, 0.67], ["Si", 0.7876, 0.8342, 0.7216], ["Zn", 0.5076, 0.8267, 0.7115], ["Si", 0.6546, 0.0983, 0.6366], ["O", 0.4841, 0.4723, 0.9617], ["O", 0.9655, 0.3153, 0.9173], ["O", 0.6854, 0.8585, 0.703], ["O", 0.8847, 0.7827, 0.7045], ["O", 0.0834, 0.1869, 0.7112], ["Zn", 0.6759, 0.0083, 0.8826], ["O", 0.7953, 0.6714, 0.9641], ["Si", 0.3342, 0.3379, 0.9492], ["O", 0.4009, 0.9112, 0.8179], ["O", 0.5834, 0.9971, 0.7472], ["O", 0.419, 0.6649, 0.7365], ["Zn", 0.6781, 0.5236, 0.6341], ["O", 0.0168, 0.4671, 0.8733], ["Si", 0.2563, 0.7575, 0.9407], ["O", 0.5478, 0.1726, 0.8332], ["O", 0.9992, 0.477, 0.9633], ["Zn", 0.8392, 0.3754, 0.6324], ["Zn", 0.3113, 0.3842, 0.7809], ["Si", 0.5058, 0.011, 0.8414], ["O", 0.0052, 0.5152, 0.6164], ["O", 0.1139, 0.1778, 0.6591], ["O", 0.4179, 0.9358, 0.7057], ["O", 0.5317, 0.1668, 0.9148], ["O", 0.6352, 0.9815, 0.8458], ["O", 0.3124, 0.6707, 0.9592], ["Zn", 0.0811, 0.5268, 0.8317], ["Zn", 0.8501, 0.6633, 0.9037], ["O", 0.0141, 0.9693, 0.615], ["Zn", 0.1817, 0.8809, 0.7517], ["O", 0.1299, 0.3023, 0.6122], ["O", 0.3329, 0.6291, 0.616], ["O", 0.6681, 0.2132, 0.6601], ["O", 0.3203, 0.2293, 0.7978], ["Si", 0.7889, 0.3493, 0.7612], ["O", 0.2239, 0.493, 0.7711], ["O", 0.3659, 0.8861, 0.9215], ["O", 0.5735, 0.1983, 0.7141], ["O", 0.8129, 0.1373, 0.9639], ["O", 0.587, 0.4255, 0.8259], ["O", 0.1683, 0.6346, 0.9157], ["O", 0.4509, 0.9917, 0.8733], ["O", 0.1034, 0.2015, 0.7658], ["O", 0.3022, 0.0732, 0.6699], ["O", 0.619, 0.8617, 0.785], ["Si", 0.9756, 0.1951, 0.8311], ["O", 0.802, 0.8498, 0.6525], ["O", 0.3248, 0.1982, 0.9616], ["O", 0.5223, 0.6909, 0.6559], ["O", 0.8514, 0.2426, 0.7577], ["O", 0.6802, 0.3734, 0.6152], ["O", 0.3248, 0.4201, 0.649], ["O", 0.7362, 0.4546, 0.9153], ["O", 0.7156, 0.7029, 0.7427], ["Si", 0.8238, 0.8205, 0.9497], ["Zn", 0.7562, 0.3338, 0.6973], ["Zn", 0.7592, 0.0419, 0.7675], ["O", 0.9294, 0.2016, 0.8638], ["Si", 0.4922, 0.0508, 0.7309], ["Si", 0.2282, 0.1395, 0.8247], ["Zn", 0.2005, 0.8302, 0.8332], ["O", 0.1363, 0.0123, 0.7324], ["O", 0.1095, 0.1734, 0.8344], ["Si", 0.2632, 0.6174, 0.7482], ["Zn", 0.3016, 0.2146, 0.8921], ["O", 0.7739, 0.5495, 0.6696], ["O", 0.8005, 0.4371, 0.7328], ["Zn", 0.0325, 0.3314, 0.7753], ["Zn", 0.8378, 0.6246, 0.7389], ["O", 0.7853, 0.6076, 0.7953], ["O", 0.3314, 0.3524, 0.9165], ["O", 0.6954, 0.8542, 0.962], ["O", 0.5216, 0.5376, 0.6146], ["Si", 0.6805, 0.9948, 0.9505], ["O", 0.1705, 0.8064, 0.96], ["Si", 0.6541, 0.8397, 0.6452], ["O", 0.9988, 0.7303, 0.7637], ["O", 0.7548, 0.261, 0.8849], ["Zn", 0.8368, 0.3186, 0.9483]]}, "definitions": "The barrier for holes is the channel's valence edge less the insulator's, and that for electrons is the insulator's conduction edge less the channel's. By our own rule, the glass's valence edge passes over one filled level for every 20 anions, which in oxides usually puts it 0.2 to 0.7 eV under the highest, and with nitrogen can put it further. Its conduction edge passes over up to as many empty levels that are spread over fewer than ten atoms.", "run_times": ["r²SCAN and HSE06 on the channel's crystal (4 atoms): 11 s on 16 vCPUs (Intel Xeon).", "melt, quench and vibrations of the glass with PET-MAD, 6 runs (125 atoms): 3,108 to 3,259 s each on 4 vCPUs (AMD EPYC).", "r²SCAN relaxation of the glass in the DFT code, 6 runs (125 atoms): 172 to 608 s each on 16 vCPUs (AMD EPYC, Intel Xeon).", "levels of the glass in the DFT code, once with HSE06 and twice with dielectric-dependent PBE0, 6 runs (125 atoms): 510 to 662 s each on 16 vCPUs (AMD EPYC, Intel Xeon).", "melt and quench of the insulator on the channel with PET-MAD, 10 runs (307 atoms): 1,429 to 1,799 s each on 16 vCPUs (AMD EPYC).", "r²SCAN relaxation of the stack in the DFT code, 10 runs (397 atoms): 340 to 1,220 s each on 16 vCPUs (Intel Xeon)."]}